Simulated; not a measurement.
{"formula": "ZrNi2Ga5", "space_group": "I4/mmm", "property": "Bader charges", "method": {"name": "r²SCAN, with Bader's analysis of the density", "program": "our DFT code", "known_error": "In our tests on over 100 crystals, our DFT code's and VASP's mean charges of an element differed by 0.01 e in the median, and by about 0.3 e at most, in perchlorates, where our DFT code's match a calculation with all the electrons."}, "notes": ["Sites are numbered by element in the order of the structure's list, and are given only where an element's atoms differ by 0.05 e or more.", "A Bader charge is not an oxidation state: in a salt it's usually smaller, and in an alloy it also counts how the atoms share the space.", "Our own script averages the atoms' charges, and gives any maximum of the density on a bond between two like atoms of a non-metal or metalloid to those atoms.", "Electrons between the atoms, as in an electride, count as an atom's unless the density has a maximum there."], "structure": {"cell": {"a": 3.982, "c": 14.628}, "sites": [["Zr", "2a", 0, 0, 0], ["Ni", "4e", 0, 0, 0.2371], ["Ga", "2b", 0, 0, 0.5], ["Ga", "8g", 0, 0.5, 0.1472]], "relaxed_in": "r²SCAN", "starting_structure": "a calculated one from the Alexandria database"}, "values": {"mean_charges_e": {"Zr": 1.28, "Ni": -0.39, "Ga": -0.1}, "charges_of_unlike_sites_e": {"Ga1": -0.47, "Ga2": -0.01}, "mean_basin_volumes_Å3": {"Zr": 14.8, "Ni": 12.5, "Ga": 15.3}}, "ground_state": {"method": "r²SCAN", "program": "our DFT code", "energy_above_hull_meV_per_atom": 40, "magnetic_order": "none"}, "run_times": {"this_property": ["Our DFT code, r²SCAN single point with Bader charges (8 atoms, 800 k-points): 27 s on 4 vCPUs (AMD EPYC)."]}}